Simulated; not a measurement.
{"formula": "VZnAl2", "space_group": "I-4m2", "property": "electric field gradients and quadrupole couplings", "method": {"name": "r²SCAN", "program": "dft", "known_error": "In our tests on 74 crystals, none a known magnet or with a U, 83 quadrupole couplings lay typically 10% from the measured ones, but small ones can be far off, and in four salts with nearly degenerate d orbitals Fe's Mössbauer splittings were mostly 1.6 to 3 times too large."}, "notes": ["The gradients are for atoms at rest. Vzz is the tensor's principal value of largest size. A coupling is the size of eQVzz/h, for the isotope's tabulated quadrupole moment Q (Stone, IAEA, INDC(NDS)-0833, 2021). A site's number counts its element's sites in the structure's order.", "The gradients are those of the magnetic state, whose order, uneven filling of the orbitals or slight distortion can give a site a gradient or an asymmetry that the structure's symmetry forbids. Where it makes a site's atoms differ, the largest is given. An NQR line leaves out the hyperfine field of that order, which would split it.", "The remaining notes are on the crystal's structure and ground state.", "r²SCAN can give a metal moments that are too large, or that the real one lacks, and can choose the wrong order."], "caution": "Some of these results are doubtful; see the notes after them.", "structure": {"cell": {"a": 3.706, "c": 8.343}, "sites": [["V", "2a", 0, 0, 0], ["Zn", "2c", 0, 0.5, 0.25], ["Al", "2b", 0, 0, 0.5], ["Al", "2d", 0, 0.5, 0.75]], "relaxed_in": "r²SCAN", "starting_structure": "a calculated one from the Alexandria database"}, "values": {"sites": {"V": {"Vzz_1e21_V_per_m2": -3.28, "asymmetry": 0.0, "isotope": "51V", "quadrupole_coupling_size_MHz": 4.13, "highest_NQR_line_MHz": 0.884}, "Zn": {"Vzz_1e21_V_per_m2": -2.45, "asymmetry": 0.0, "isotope": "67Zn", "quadrupole_coupling_size_MHz": 7.22, "highest_NQR_line_MHz": 2.16}, "Al1": {"Vzz_1e21_V_per_m2": 3.4, "asymmetry": 0.0, "Vzz_axis": "along c", "isotope": "27Al", "quadrupole_coupling_size_MHz": 12.0, "highest_NQR_line_MHz": 3.61}, "Al2": {"Vzz_1e21_V_per_m2": -1.36, "asymmetry": 0.0, "Vzz_axis": "along c", "isotope": "27Al", "quadrupole_coupling_size_MHz": 4.83, "highest_NQR_line_MHz": 1.45}}}, "ground_state": {"method": "r²SCAN", "program": "dft", "energy_above_hull_meV_per_atom": 51, "magnetic_order": "ferromagnetic"}, "notes_on_the_results": {"notes": ["By Löwdin's projections, Al1's p orbital along the axis of Vzz holds 0.72 electrons, and the two across it 0.88 each on average; Al2's p orbital along the axis of Vzz holds 0.89 electrons, and the two across it 0.93 each on average. These counts move charge from anions to cations, so they compare only between sites with like neighbours, and to about 0.03 electron. In our tests an imbalance of under 0.2 electron followed the gradient poorly.", "At V and Zn, a coarser mesh of k-points may change the gradient by up to a quarter, or by 0.04 × 10²¹ V/m² where it is small."]}, "run_times": {"this_property": ["r²SCAN single point with electric field gradients, 2 runs (4 atoms, spin-polarised): 21 s (6,912 k-points) and 67 s (18,000 k-points) on 16 vCPUs.", "r²SCAN single point (4 atoms, 4,608 k-points, spin-polarised): 88 s on 4 vCPUs (Intel Xeon).", "Together these used 29 vCPU-minutes."]}}